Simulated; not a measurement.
{"formula": "MnFeNiAl", "space_group": "F-43m", "property": "plasma frequency and Fermi velocity", "method": {"name": "r²SCAN", "program": "The DFT code and BoltzTraP2 26.3.1", "known_error": "In our tests on 28 metals, its plasma frequencies missed the measured ones by 13% in the median and were mostly too high, most of all in the magnets Fe and FeSn, at 1.7 and 2.6 times the measured."}, "notes": ["BoltzTraP2 interpolated the bands from 140 irreducible k-points. The sums over the Fermi surface are at 300 K, without spin–orbit coupling. The plasma frequency is Drude's, unscreened. All electrons are taken to have one mean free path λ, which isn't calculated. Correlations that make electrons heavier are left out.", "These are the figures of the magnetic order that is given, and can change much with that order.", "The remaining notes are on the crystal's structure and ground state.", "r²SCAN puts the magnetic metals Cr, Fe and Co too low in energy beside many of their compounds, so one that has been made can seem unstable, most of all where that element is among its competing phases.", "r²SCAN can give a metal moments that are too large, or that the real one lacks, and can choose the wrong order."], "caution": "The crystal's structure or ground state is in some doubt; see the notes after the results.", "structure": {"cell": {"a": 5.734}, "sites": [["Mn", "4a", 0, 0, 0], ["Fe", "4c", 0.25, 0.25, 0.25], ["Ni", "4d", 0.75, 0.75, 0.75], ["Al", "4b", 0.5, 0.5, 0.5]], "relaxed_in": "r²SCAN", "starting_structure": "a calculated one from the Open Quantum Materials Database"}, "values": {"plasma_frequency_eV": 2.67, "rms_fermi_velocity_1e5_m_per_s": 2.61, "resistivity_times_mean_free_path_1e-16_ohm_m2": 20.1, "spin_polarisation_of_current_percent": 30}, "ground_state": {"method": "r²SCAN", "program": "dft", "energy_above_hull_meV_per_atom": 86, "magnetic_order": "ferrimagnetic"}, "notes_on_the_results": {"notes": ["The mean plasma frequency is 2.16 eV for the majority spin and 1.58 eV for the minority spin, which add in squares. In these sums the two spins have 0.38 and 0.09 states per eV and atom, with root-mean-square velocities of 2.34 and 3.55 × 10⁵ m/s. With one relaxation time, the current's spin polarisation is 30%, in favour of the majority spin.", "The remaining notes are on the crystal's structure and ground state.", "In its magnetic order, a distortion shifts atoms by up to 0.04 Å, which is averaged out in the structure that is given."]}, "run_times": {"this_property": ["r²SCAN single point with band energies, 5 runs (16 atoms, 1,372 k-points, spin-polarised): from 31 s (bands at 55 k-points) to 81 s (bands at 320 k-points) on 16 vCPUs (AMD EPYC), summing to 4.2 min.", "BoltzTraP2, band interpolation and Boltzmann transport, 3 runs (16 atoms, 19 bands): from 7 s (28 irreducible k-points) to 7 s (140 irreducible k-points) on 4 vCPUs (AMD EPYC), summing to 21 s.", "Together these used 68 vCPU-minutes."]}}